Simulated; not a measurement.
{"step": "MoP(PF3)2* → MoP(PF3)* + PF3*", "face": "β-Mo₂N(001)", "about": "Part of a network of reactions for the thermal atomic layer deposition of Mo2N on itself. The slab was cut from the crystal at rev-vdW-DF2's lattice (a = 4.244, c = 7.987 Å), and is 10.3 Å thick, with its lowest 67% of atoms held and Mo and N outermost. In rev-vdW-DF2 it had the lowest surface energy of 12 endings with the film's own formula, of 8 low-index faces that aren't polar, each in its smallest cell. In rev-vdW-DF2's tests of this slab with Cl, CO and an adatom, a finer k-mesh than the energies' moved an energy of adsorption by up to 0.03 eV (1.3%), a wider cell (where the site was the same) by 0.01 eV (0.4%), and more held layers by 0.01 eV (0.6%), where the percentages are of those energies' mean size. In rev-vdW-DF2 3.5% of the bulk crystal's phonon modes are imaginary, down to 125i cm⁻¹, so it may distort, though this slab didn't. By that functional's static energies this ending would take up more N wherever the film is stable, so a lone fragment here binds to a face that would probably be partly covered. Vibrations are taken on a rigid slab, so by the reduced mass the stretch of a bond to one of its N, other than H's, can be a quarter or more too low. The film is taken to be this form of the crystal, though it may grow in another, or be amorphous.", "method": "Plane-wave PAW DFT in our DFT code. rev-vdW-DF2 made the structures and vibrations, from starts that learned potentials proposed, and r²SCAN+rVV10, optB88-vdW and RPBE are single points on those structures. optB88-vdW is close kin to rev-vdW-DF2, so their agreement shows little, and RPBE has no dispersion, so it binds large fragments too weakly. A star marks what is adsorbed. Each fragment is alone in its cell on a clean face, where a film that grows is crowded and rough. Energies are electronic, with no zero-point energy unless they say so. The slab is Mo108N54, with its lowest 108 atoms held, in a cell of 1.62 nm² by 30 Å, with a dipole correction. Its k-mesh is 2×2 shifted for structures and 2×2 shifted for energies, which are extrapolated from a Gaussian smearing of 0.2 eV. Each energy had a search for lower electronic states. rev-vdW-DF2's also tested for a magnet, and the other methods have spin only where it found one. Wavenumbers are with the slab held still, so by the reduced mass the stretch of a bond to one of its atoms is too low, by up to about half where that atom is much the lighter. Reactants and products are each at their lowest found, and apart, from runs that aren't among those timed here. Atoms count as bonded within 1.22 times the sum of their covalent radii plus 0.1 Å, and hollows of different stacking aren't told apart.", "search": "The learned potential PET-MAD began 36 scans and 80 guesses with the bonds half made, and refined the lowest, which it also tried at 24 other places. Another learned potential climbed from 32 copies of the lowest tops. DFT tried 3 of the lowest paths, and a lower one may exist. Moves between sites and conformers are taken to be faster than the step. One calculator jumped between all these structures, which is the likely cause of any warning on its trajectory's energy.", "known_errors": ["Against 15 barriers of small molecules on Ru, Rh, Ir and NiAl, derived from measurements (three are those of functionals that match molecular beams, one of them RPBE), the mean absolute error was 0.41 eV (46% of the mean size) in rev-vdW-DF2, 0.50 (55%) in r²SCAN+rVV10, 0.35 (39%) in optB88-vdW and 0.16 (18%) in RPBE. On average rev-vdW-DF2 put the 7 from the gas 0.56 eV (77%) too low, the 5 splittings on the surface 0.29 eV (31%) too low and the 3 recombinations 0.28 eV (22%) too high. In rev-vdW-DF2, 29 differences between them of over 0.2 eV (0.87 on average) were 58% off, and 86% had the right sign. So rev-vdW-DF2 missed our pass mark (0.2 eV and 25%, with differences under 50% off and 85% right in sign). RPBE met it. Trends between faces are barely tested. No measured case had a halogen, a precursor or a large ligand, or was on Mo or a silicide.", "In all 26 whole reactions that were checked against tabulated enthalpies (of metal halides, carbonyls and RuO₄), all four methods put the way from the gaseous precursor to the film too far uphill, by a mean 1.6 to 1.9 eV a molecule (47% to 57% of the mean size). Their spread doesn't show this error, and how it's shared among the steps is unknown.", "A random 162 steps were searched again on PET-MAD alone, about three times as hard and from another seed. In rev-vdW-DF2 its top was over 0.1 eV lower (about 14% of a typical barrier) in 24, and that much higher in 11. Only 10 of the lower ones were converged saddles that lead to the products, and those were at most 0.5 eV lower.", "As a test of the program alone, VASP made r²SCAN+rVV10 single points on the same structures for 1099 steps of smaller fragments without spin. Its barriers differed from our DFT code's by a mean 0.004 eV (0.6% of their mean size), and by at most 0.03."], "outcome": "The top is a saddle that was converged on DFT's forces, with a negative curvature along its mode. DFT relaxations from its two sides gave the structures before and after it. Those could stop at 0.05 eV/Å, so either may be a shelf and no true minimum.", "top_above_the_reactants_eV": {"rev-vdW-DF2": 1.19, "r²SCAN+rVV10": 1.33, "optB88-vdW": 1.1, "RPBE": 1.33, "range": "0.23 eV, 19% of their mean size (0.23 eV without RPBE)"}, "reaction_energy_eV": {"rev-vdW-DF2": -0.04, "r²SCAN+rVV10": -0.07, "optB88-vdW": -0.03, "RPBE": 0.29, "range": "0.36 eV, 335% of their mean size (0.04 eV without RPBE)", "signs": "differ, but only by RPBE's"}, "rates": {"about": "By transition-state theory, at kT/h over the highest in free energy of the top and the two sides, with no tunnelling, diffusion or count of equivalent paths. Where two fragments meet, a constant is per site, and is to be multiplied by both coverages. The adsorbate's atoms vibrate harmonically on a rigid slab, with imaginary modes and those under 50 cm⁻¹ raised to that, which understates the entropy of what is loosely bound.", "°C": [200, 300, 400], "forward": {"rev-vdW-DF2_zero_point_change_to_the_top_eV": -0.04, "rev-vdW-DF2_prefactor_over_the_top_at_300_°C_per_s": "1.0e+13", "log10_rate_constant_per_s": {"rev-vdW-DF2": [0.7, 2.9, 4.5], "r²SCAN+rVV10": [-0.8, 1.6, 3.4], "optB88-vdW": [1.7, 3.7, 5.1], "RPBE": [-0.7, 1.7, 3.4], "range": [2.5, 2.1, 1.7], "range_without_RPBE": [2.5, 2.1, 1.7]}}, "backward": {"rev-vdW-DF2_zero_point_change_to_the_top_eV": -0.02, "rev-vdW-DF2_prefactor_over_the_top_at_300_°C_per_s": "9.8e+12", "log10_rate_constant_per_s": {"rev-vdW-DF2": [0.1, 2.4, 4.0], "r²SCAN+rVV10": [-1.7, 0.9, 2.7], "optB88-vdW": [1.2, 3.3, 4.8], "RPBE": [2.1, 4.1, 5.4], "range": [3.8, 3.2, 2.7], "range_without_RPBE": [2.9, 2.4, 2.1]}}}, "in_rev-vdW-DF2": {"apart": {"MoP(PF3)2*": "Mo to 3 Mo and 1 N; F to 1 Mo (×2); P to 4 Mo", "MoP(PF3)*": "Mo to 3 Mo and 1 N; F to 1 Mo (×2); P to 4 Mo", "PF3*": "F to 1 Mo; P to 2 Mo"}, "along_the_path": {"before": {"eV_against_the_top_on_the_structures_mesh": -0.99, "parting_Mo1–P7_Å": 2.27, "bonded": "Mo to 3 Mo and 1 N; P to 1 Mo; F to 1 Mo (×2); P to 4 Mo"}, "top": {"eV_against_the_top_on_the_structures_mesh": 0.0, "parting_Mo1–P7_Å": 3.45, "bonded": "Mo to 3 Mo and 1 N; P to 1 Mo; F to 1 Mo (×2); P to 4 Mo"}, "after": {"eV_against_the_top_on_the_structures_mesh": -0.08, "parting_Mo1–P7_Å": 4.02, "bonded": "Mo to 3 Mo and 1 N; P to 1 Mo; F to 1 Mo (×2); P to 4 Mo"}}, "at_the_top": {"bonds_to_the_slab_Å": {"Mo1–N(s)": [2.02], "Mo1–Mo(s)": [2.36, 2.82, 3.11], "P3–Mo(s)": [2.78], "F5–Mo(s)": [2.32], "F8–Mo(s)": [2.4], "P10–Mo(s)": [2.56, 2.57, 2.6, 2.63]}, "own_bonds_Å": {"Mo1–P3": 2.34, "F2–P3": 1.6, "P3–F4": 1.65, "P3–F5": 1.71, "F6–P7": 1.59, "P7–F8": 1.66, "P7–F9": 1.6, "Mo1–P10": 2.53}, "bader_charge_e": -0.98, "bader_charges_e": {"Mo1": 0.64, "F2": -0.8, "P3": 1.72, "F4": -0.79, "F5": -0.79, "F6": -0.78, "P7": 2.29, "F8": -0.81, "F9": -0.81, "P10": -0.84}, "work_function_eV": {"clean": 4.16, "with_it": 4.51}, "d_band_centre_of_the_bonded_atoms_when_clean_eV": -0.32, "largest_move_of_a_slab_atom_Å": 0.24, "wavenumbers_cm-1": "40i 46 66 72 73 87 100 106 115 124 132 160 197 221 234 236 247 286 297 315 338 371 437 470 494 610 626 752 764 795", "structure_Å": "Mo1 0.00 0.00 1.63; F2 3.13 1.14 2.93; P3 2.20 -0.06 2.42; F4 2.28 -0.82 3.88; F5 3.50 -1.06 1.94; F6 1.26 -3.72 4.41; P7 0.57 -3.04 3.15; F8 1.83 -3.43 2.13; F9 -0.34 -4.29 2.72; P10 -2.20 -1.21 1.31; Mo(s) -0.16 -1.36 -0.30; N(s) -0.18 1.13 -0.04; Mo(s) -2.37 0.85 -0.20; Mo(s) 1.97 0.88 -0.19; Mo(s) 4.05 -1.21 -0.31; Mo(s) 2.00 -3.37 -0.26; Mo(s) -4.31 -1.21 -0.25; Mo(s) -2.36 -3.24 -0.24"}}, "notes": ["Whatever has over nine atoms other than H is in a wider cell than the rest. Each energy is taken against its own cell's clean slab."], "run_times": ["a search for a fragment's poses with the learned potential PET-MAD (172 atoms): 2,904 s on 16 vCPUs (Intel Xeon).", "a search for a step's saddles with the learned potential PET-MAD (172 atoms): 8,049 s on 16 vCPUs (AMD EPYC).", "rev-vdW-DF2 search for a saddle and its ends in our DFT code, with the learned potential PET-MAD choosing the steps, 2 runs (172 atoms): 3,776 to 5,505 s each on 16 vCPUs (AMD EPYC).", "rev-vdW-DF2 relaxation of a slab in our DFT code (162 atoms): 446 s on 16 vCPUs (Intel Xeon).", "rev-vdW-DF2 single point on a slab in our DFT code, with a search for lower electronic states, 3 runs (162 to 172 atoms): 199 to 809 s each on 16 vCPUs (AMD EPYC, Intel Xeon).", "r²SCAN+rVV10 single point on a slab in our DFT code, with a search for lower electronic states, 2 runs (162 to 172 atoms): 519 to 1,265 s each on 16 vCPUs (Intel Xeon).", "optB88-vdW single point on a slab in our DFT code, with a search for lower electronic states, 2 runs (162 to 172 atoms): 109 to 121 s each on 16 vCPUs (AMD EPYC).", "RPBE single point on a slab in our DFT code, with a search for lower electronic states, 2 runs (162 to 172 atoms): 81 to 101 s each on 16 vCPUs (AMD EPYC, Intel Xeon).", "searches for saddles and their ends with a learned potential, and not DFT (172 atoms): 59 s on one shared H100.", "rev-vdW-DF2 force constants of an adsorbate by finite differences in our DFT code, 2 runs (172 atoms): 2,128 to 3,268 s each on 16 vCPUs (AMD EPYC, Intel Xeon)."]}